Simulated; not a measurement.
{"formula": "Nb3CoN", "space_group": "Cmcm", "property": "altermagnetism and spin splitting", "method": {"name": "r²SCAN", "program": "dft", "known_error": "Its classing of a given order agreed with a second analysis for all 137 antiferromagnets in our tests, so it is as sure as the calculated order and structure."}, "notes": ["The remaining notes are on the crystal's structure and ground state.", "r²SCAN can give a metal moments that are too large, or that the real one lacks, and can choose the wrong order."], "structure": {"cell": {"a": 3.146, "b": 10.651, "c": 8.308}, "sites": [["Nb", "4c", 0, 0.0566, 0.25], ["Nb", "8f", 0, 0.3649, 0.0552], ["Co", "4c", 0, 0.7444, 0.25], ["N", "4a", 0, 0, 0]], "relaxed_in": "r²SCAN", "starting_structure": "a calculated one from the Alexandria database"}, "values": {"is_altermagnet": false, "largest_spin_moment_within_a_sphere_μB": 1.46}, "ground_state": {"method": "r²SCAN", "program": "dft", "energy_above_hull_meV_per_atom": 52, "magnetic_order": "antiferromagnetic"}, "notes_on_the_results": {"notes": ["In the calculated order, spins are parallel out to 4.44 Å, and opposed in all of the Co–Co pairs at 5.55 Å and in none at 6.29 Å. The real crystal's pattern can be another.", "It isn't an altermagnet, since a translation takes one spin's atoms to the other's, which makes the two spins' bands the same at every k-point. None of the orders that were searched is one."]}}